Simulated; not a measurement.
{"formula": "Li3CeBi2S6", "space_group": "C2/m", "property": "magnetic ground state among collinear orders", "method": {"name": "r²SCAN", "program": "dft", "known_error": "On compounds of Ce, Yb and the actinides in our tests, it told rightly whether a magnet has a net moment or is an antiferromagnet in 29 of 41, and gave moments to 30 of 43 that have no magnetic order. Its competing phases and elements may have used any of our builds. Put on one zero, their energies agreed within 0.13 meV per atom in nine of ten, but about one magnetic run in fifty ended in another state."}, "notes": ["The moments are spins alone, and a site's is that within a sphere whose radius is about 0.4 of its atom's shortest bond.", "r²SCAN leaves the 4f electron of trivalent Ce at the Fermi level, which can make an insulator a metal. A partly filled 4f shell has several states in r²SCAN, and a calculation can end in one that is up to 0.1 eV per atom above the lowest.", "The ground state leaves out spin–orbit coupling, which may narrow or close its gap.", "The moment on Ce is the spin alone, without the orbital moment, which opposes the spin and is usually larger."], "caution": "Some of these results are doubtful; see the notes after them.", "values": {"magnetic_order": "ferromagnetic", "kind_of_order_is_decided_in_this_method": false, "net_moment_μB_per_formula_unit": 1.0, "magnetisation_T": 0.044, "site_moments_μB": {"Ce": 1.0}, "list_of_orders": [{"order": "spins opposed in all of the Ce–Ce pairs at 6.68 Å, all at 6.94 Å and half at 6.97 Å", "energy_meV_per_magnetic_atom": -70}, {"order": "spins opposed in none of the Ce–Ce pairs at 6.68 Å, all at 6.94 Å and half at 6.97 Å", "energy_meV_per_magnetic_atom": -70}, {"order": "spins opposed in none of the Ce–Ce pairs at 6.68 Å, none at 6.94 Å and all at 6.97 Å", "energy_meV_per_magnetic_atom": -35}, {"order": "spins opposed in all of the Ce–Ce pairs at 6.68 Å, none at 6.94 Å and none at 6.97 Å", "energy_meV_per_magnetic_atom": 0.0}, {"order": "parallel spins", "energy_meV_per_magnetic_atom": 0}]}, "structure": {"cell": {"a": 6.942, "b": 12.079, "c": 6.677, "beta": 109.67}, "sites": [["Li", "2a", 0, 0, 0], ["Li", "4g", 0, 0.3149, 0], ["Ce", "2d", 0, 0.5, 0.5], ["Bi", "4h", 0, 0.1649, 0.5], ["S", "4i", 0.2449, 0, 0.7582], ["S", "8j", 0.2472, 0.1679, 0.2405]], "relaxed_in": "r²SCAN", "starting_structure": "a calculated one from the Alexandria database"}, "ground_state": {"method": "r²SCAN", "program": "dft", "energy_above_hull_meV_per_atom": 8}, "notes_on_the_results": {"notes": ["By their coarse meshes of k-points, the list's energies can be several meV off.", "The magnetic order is undecided, since the lowest states are too close to rank with confidence. One of them has opposed spins and no net moment, and the values are for another.", "This is the lowest state found from seven collinear starts. The list's distances and energies, per Ce, are from rougher runs with fewer k-points, on the structure relaxed from parallel spins. With the full k-points, and relaxed only where that promised a gain, the best other state lies 0.6 meV per Ce higher. The list leaves out further states, from +0.5 up.", "The rougher runs and the final ones disagree by far more than their k-points explain, so they probably reached different fillings of the orbitals. So the differences from parallel spins in the list aren't couplings of the spins, and the order is in doubt.", "Its bands and formation energy have no values with spin–orbit coupling, since the further runs for that didn't find the crystal's gap again, even without the coupling.", "The sizes of their spin moments in μB with the coupling, and in brackets without it, are: Ce 0.99 (0.98), net 0.99 (1.00) per formula unit.", "Beside the open 4f shell of trivalent Ce, the gap in r²SCAN usually opens at the 4f levels, and one of this size was typically a third of HSE06's in our tests."]}}